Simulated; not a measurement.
{"formula": "Cs3Ca2USe6", "space_group": "C2/m", "property": "band gap", "method": {"name": "HSE06, without phonons or spin–orbit coupling", "program": "dft", "known_error": "We have no test on such magnets, and in our tests on four magnetic dioxides of actinides HSE06 missed the measured gap by 0.3 eV on average."}, "notes": ["Whether the gap is direct is judged in the zone of the magnetic cell, which is twice as large as the crystal's primitive cell and folds its bands.", "Spin–orbit coupling, which is left out, splits a partly filled f shell, and may change this gap markedly.", "The remaining notes are on the crystal's structure and ground state.", "A partly filled 5f shell has several states in r²SCAN, and a calculation can end in one that is up to 0.1 eV per atom above the lowest, with another gap and another ranking of the magnetic orders.", "The ground state's moments on uranium are the spins alone, without the orbital moments that spin–orbit coupling brings. The real moments on uranium, and their order, may be quite different, or they may vanish.", "r²SCAN puts the filled 5f levels of uranium too high and the empty ones too low, so the real gap may be much wider than r²SCAN's.", "r²SCAN+rVV10 can choose the wrong magnetic order, or give one to a crystal that really has none."], "caution": "The crystal's structure or ground state is in some doubt; see the notes after the results.", "structure": {"cell": {"a": 7.398, "b": 12.795, "c": 8.629, "beta": 106.45}, "sites": [["Cs", "2a", 0, 0, 0], ["Cs", "4g", 0, 0.325, 0], ["Ca", "4h", 0, 0.1659, 0.5], ["U", "2d", 0, 0.5, 0.5], ["Se", "4i", 0.2518, 0, 0.69], ["Se", "8j", 0.2181, 0.3438, 0.6856]], "relaxed_in": "r²SCAN+rVV10", "starting_structure": "a calculated one from the Alexandria database"}, "values": {"band_gap_eV": 2.39, "gap_type": "indirect", "least_direct_gap_eV": 2.43, "band_gap_with_spin_orbit_eV": null}, "ground_state": {"method": "r²SCAN+rVV10", "program": "dft", "energy_above_hull_meV_per_atom": 0, "band_gap_eV": 1.45, "band_gap_with_spin_orbit_eV": 1.22, "magnetic_order": "antiferromagnetic"}, "notes_on_the_results": {"notes": ["HSE06 with spin–orbit coupling isn't set up here for magnets. The change that the coupling makes in r²SCAN+rVV10 would leave a gap of 2.17 eV, but what it does to this partly filled shell there needn't hold in HSE06.", "The remaining notes are on the crystal's structure and ground state.", "The spins lie 7.4 Å or more apart and hardly couple, so they would be paramagnetic at all but the lowest temperatures.", "The ground state's band edges weren't searched for again with spin–orbit coupling, so its gap with that may be too wide."]}, "run_times": {"this_property": ["HSE06 single point with band energies, 2 runs (24 atoms, 12 k-points, bands at 7 k-points, spin-polarised): 22 to 31 min each on 32 vCPUs (Intel Xeon).", "PBEsol+U single point, 2 runs (24 atoms, 4 k-points, spin-polarised): 35 s to 12 min each on 4 vCPUs (Intel Xeon).", "PBEsol+U search for the lowest filling of the orbitals (24 atoms, 4 k-points, spin-polarised, light settings): 8.3 min on 4 vCPUs (Intel Xeon).", "Together these used 30 vCPU-hours."]}}